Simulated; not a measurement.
{"what": "The least recoil energy that knocks RuF off a surface, as in sputtering and in the ion step of plasma atomic layer etching", "surface": "bare Ru(0001), then modified (added F: 3 in the cell, or 4.0 per nm²)", "kick": "It's given to the group RuF, led by its Ru, with ligands that it shared with its neighbours, along the outward normal. All its atoms get the same velocity, whereas a real collision usually hits one. Of a recoil of the Ru alone, only 84% would be the motion of the group as a whole, so its threshold could be quite different.", "series": "Other records change the material, its ending, the modifier, its coverage, the kicked atoms or the angle.", "method": "Born–Oppenheimer molecular dynamics in plane-wave PAW DFT, with r²SCAN in VASP, a cutoff of 400 eV and no dipole correction. It has a shifted 2×2 mesh, Gaussian smearing of 0.2 eV, whose free energy it follows, and the PAW files F and Ru.", "search": "The kicked atoms are given one common velocity, and the rest start still, at 0 K. Velocity Verlet moves them on VASP's forces, with no thermostat and a time step that keeps each move under about 0.1 Å. As bonds stretch, the electrons are solved again from spin-polarised starts, and a lower state is taken. A trial near the threshold then goes back to about where that state became the lower. The energy that it still gains is added to the outward motion of the kicked atoms and their ligands. A trial ends once the leading atom has turned back, or has come clear, with whatever it carries, by 2.5 Å more than the covalent radii's sum and at least 4 Å, or by 0.8 Å less once it's over the whole slab and pulled by under 0.2 eV/Å. One that does neither in 1.6 ps or 700 steps, or that nears the slab's next image, counts as not leaving. One that is clear counts as leaving if it has energy to spare. That is its kinetic energy along the normal, less the binding that remains and the numerical drift of the total energy, of which a hot molecule, or one with atoms that weren't kicked, is charged only its rise's share. The binding comes from the slab and the fragment calculated apart, each neutral and as it stands. Kicks are tried until one that takes it off and one that doesn't lie within 6%. That assumes that a stronger kick never does less, which can fail where the atom runs into others or can take them with it. Where that seemed likely, a weaker kick was tried too.", "limits": "This is one site and one direction, and counts only the first flight. What leaves is taken to be neutral, and the electrons stay in their lowest state that was found. Their total spin is free to change, which a real flight may be too quick for, and would then cost more. There are no vibrations, which would spread the threshold, and no spin–orbit coupling, which would lower it for a heavy open-shell atom. It isn't the ion energy at which sputtering begins, since an ion passes on only part of its energy, and that has to be turned outwards.", "check_against_measurements": "Three thresholds in r²SCAN were checked against electron-beam damage. A threshold's largest part is the energy to free an atom, which was checked by 24 elements' cohesive energies, without zero-point or spin–orbit terms. In r²SCAN those are a mean of 0.36 eV (6%) off, and the differences between elements 0.51 eV (25%), of which 94% have the right sign. The three thresholds meet the marks that were set beforehand, but those differences miss theirs, of 20%, so a comparison between elemental solids is rough. Ru's own cohesive energy is 6.36 eV, 5.7% under the measured one (Kittel, 2005). Its bonds to other elements weren't checked.", "slab": "Ru₆₀F₃, over 76 Å². The slab was cut from the bulk crystal, with 5 atomic layers. The lowest 2 are held at the bulk's places. The modified layer is the lowest, in r²SCAN+rVV10 in our DFT code, of those that learned potentials proposed after 8,157 trial structures. A plasma leaves a layer that is less ordered, and often thicker. Its lattice is r²SCAN+rVV10's, from our DFT code. Its free atoms were relaxed in r²SCAN in VASP, to a largest force of 0.03 eV/Å.", "threshold_in_r²SCAN": {"eV": 8.8, "between_eV": [8.644, 9.119], "found": "where the spare energy vanishes, by interpolation", "the_Ru_leaves_just_above_it_as": "RuF", "ratio_to_the_frozen_removal_energy": 1.01}, "the_kicked_atoms": {"about": "In r²SCAN, before the kick. Bonds are judged by distance, up to 1.25 times the covalent radii's sum, but none is counted between a compound's cations, and only one for an H on a non-metal. Bader's charges scatter by about 0.1 e between like atoms.", "kicked_mass_Da": 120.1, "depth_of_the_Ru_under_the_highest_atom_Å": 1.65, "bonds_to_the_rest_Å": {"Ru–Ru": [2.56, 2.58, 2.58, 2.68, 2.69, 2.69, 2.7, 2.71, 2.72], "F–Ru": [2.24, 2.25]}, "bonds_within_the_group_Å": {"Ru–F": [2.29]}, "Bader_charges_e": {"the_kicked_Ru": 0.14, "the_whole_group": -0.52, "mean_of_the_atoms_that_hold_it": {"Ru": 0.09}}}, "frozen_removal_energy": {"about": "The energy to take the kicked atoms far away with every atom frozen, theirs and the slab's, as single points on the r²SCAN structure. The slab and the free atoms are each neutral, and each the lowest that a few starting spins led to. The other methods start from r²SCAN's electronic states, and only rVV10 has long-range dispersion. Nothing relaxes, so it's more than a desorption energy.", "eV": {"r²SCAN": 8.74, "r²SCAN+rVV10": 9.24, "PBEsol": 10.24, "RPBE": 7.64}, "the_methods": "agree that it costs energy", "spread_eV": 2.61, "spread_%_of_r²SCAN's": 29.8, "moments_in_r²SCAN_μB": {"free RuF": 3, "the slab that is left": 0.07}}, "trials_in_r²SCAN": [{"kick_eV": 8.644, "outcome": "RuF comes clear, but would fall back", "after_fs": 304, "steps_calculated": 104, "highest_rise_of_the_group's_centre_Å": 4.39, "kinetic_energy_along_the_normal_eV": 0.08, "binding_that_remains_eV": 0.23, "spare_eV": -0.17, "gained_by_changes_of_spin_state_eV": 0.04, "drift_of_the_total_energy_%_of_the_kick": 0.2}, {"kick_eV": 9.119, "outcome": "RuF leaves", "after_fs": 249, "steps_calculated": 89, "highest_rise_of_the_group's_centre_Å": 4.61, "kinetic_energy_along_the_normal_eV": 0.44, "binding_that_remains_eV": 0.19, "spare_eV": 0.34, "gained_by_changes_of_spin_state_eV": 0.03, "drift_of_the_total_energy_%_of_the_kick": -1.0}, {"kick_eV": 12.53, "outcome": "RuF leaves", "after_fs": 147, "steps_calculated": 67, "highest_rise_of_the_group's_centre_Å": 4.74, "kinetic_energy_along_the_normal_eV": 3.94, "binding_that_remains_eV": 0.17, "spare_eV": 3.7, "gained_by_changes_of_spin_state_eV": 0.02, "drift_of_the_total_energy_%_of_the_kick": 0.5}], "the_slowest_flight_that_left": {"about": "In r²SCAN, after the kick of 9.119 eV. The rise, the kinetic energy and the pull are along the normal, for the centre of mass of the kicked atoms with any ligands that hung on them, less any that have broken away. Their moment is that within the PAW spheres, which hold only part of it.", "columns": ["fs", "rise_Å", "kinetic_energy_eV", "the_cell's_potential_energy_eV", "pull_back_eV_per_Å", "moment_μB"], "rows": [[14.83, 0.55, 7.71, 1.36, 3.52, 0.0], [29.95, 1.06, 6.33, 2.37, 2.49, 2.28], [46.26, 1.55, 5.11, 3.89, 2.48, 2.48], [63.38, 2.01, 4.0, 4.63, 2.44, 3.18], [84.43, 2.5, 2.85, 6.04, 2.17, 3.37], [110.59, 3.01, 1.88, 6.88, 1.59, 3.38], [143.13, 3.51, 1.16, 7.64, 1.18, 3.37], [184.81, 4.01, 0.7, 7.61, 0.67, 3.41], [239.61, 4.53, 0.46, 7.94, 0.34, 2.92]], "hardest_pull_eV_per_Å": 3.52, "at_a_rise_of_Å": 0.55, "as_RuF_comes_clear": {"angle_from_the_normal_deg": 3, "kinetic_energy_of_its_sideways_motion_eV": 0.0, "kinetic_energy_of_its_rotation_and_vibration_eV": 0.5, "kinetic_energy_of_the_slab_eV": 0.24, "largest_move_of_an_atom_of_the_slab_Å": 0.26}}, "tests_of_the_method": {"The frozen removal energy in r²SCAN on a shifted 4×4 mesh": {"eV": 8.74, "difference_eV": 0.0, "difference_%": 0.0}}, "structure": {"about": "In Å, with atoms counted from 0.", "cell": [[9.343, 0.0, 0.0], [-4.671, 8.091, 0.0], [0.0, 0.0, 24.1]], "symbols": ["Ru", "Ru", "Ru", "Ru", "Ru", "Ru", "Ru", "Ru", "Ru", "Ru", "Ru", "Ru", "Ru", "Ru", "Ru", "Ru", "Ru", "Ru", "Ru", "Ru", "Ru", "Ru", "Ru", "Ru", "Ru", "Ru", "Ru", "Ru", "Ru", "Ru", "Ru", "Ru", "Ru", "Ru", "Ru", "Ru", "Ru", "Ru", "Ru", "Ru", "Ru", "Ru", "Ru", "Ru", "Ru", "Ru", "Ru", "Ru", "Ru", "Ru", "Ru", "Ru", "Ru", "Ru", "Ru", "Ru", "Ru", "Ru", "Ru", "Ru", "F", "F", "F"], "positions": [[-1.557, 5.394, 2.0], [3.114, 0.0, 2.0], [0.779, 1.348, 2.0], [0.779, 4.045, 2.0], [0.779, 6.742, 2.0], [3.114, 2.697, 2.0], [3.114, 5.394, 2.0], [7.786, 0.0, 2.0], [5.45, 1.348, 2.0], [5.45, 4.045, 2.0], [-3.893, 6.742, 2.0], [-1.557, 2.697, 2.0], [-0.779, 4.045, 4.126], [-0.779, 6.742, 4.126], [1.557, 0.0, 4.126], [1.557, 2.697, 4.126], [1.557, 5.394, 4.126], [3.893, 1.348, 4.126], [3.893, 4.045, 4.126], [3.893, 6.742, 4.126], [6.228, 0.0, 4.126], [6.228, 2.697, 4.126], [-3.114, 5.394, 4.126], [-0.779, 1.348, 4.126], [-1.554, 5.391, 6.26], [3.111, -0.003, 6.256], [0.776, 1.345, 6.254], [0.775, 4.045, 6.261], [0.776, 6.737, 6.261], [3.115, 2.693, 6.261], [3.114, 5.393, 6.255], [7.785, -0.004, 6.255], [5.446, 1.35, 6.26], [5.447, 4.041, 6.261], [-3.896, 6.74, 6.255], [-1.558, 2.693, 6.256], [-0.774, 4.042, 8.422], [-0.784, 6.737, 8.422], [1.554, 0.002, 8.432], [1.552, 2.689, 8.402], [1.559, 5.402, 8.422], [3.887, 1.352, 8.422], [3.899, 4.052, 8.422], [3.894, 6.744, 8.43], [6.234, 0.002, 8.41], [6.226, 2.69, 8.422], [-3.116, 5.4, 8.41], [-0.775, 1.347, 8.432], [-1.584, 5.371, 10.46], [3.108, -0.001, 10.472], [0.767, 1.327, 10.464], [0.804, 4.023, 10.46], [0.785, 6.776, 10.465], [3.082, 2.708, 10.46], [3.118, 5.4, 10.471], [7.809, -0.009, 10.47], [5.444, 1.313, 10.46], [5.476, 4.067, 10.465], [-3.913, 6.758, 10.47], [-1.555, 2.691, 10.472], [2.32, 4.019, 12.118], [4.696, -0.008, 12.124], [-2.354, 4.063, 12.124]], "held_atoms": [0, 1, 2, 3, 4, 5, 6, 7, 8, 9, 10, 11, 12, 13, 14, 15, 16, 17, 18, 19, 20, 21, 22, 23], "kicked_atoms": [49, 61], "direction_of_the_kick": [0, 0, 1], "moves_of_over_0.2_Å_by_the_end_of_the_trial_at_9.119_eV": {"Ru 49": [0.39, 0.05, 4.63], "F 61": [-2.48, 0.05, 4.49], "F 62": [-0.09, -0.24, 0.08]}}, "run_times": ["r²SCAN relaxation in VASP (63 atoms): 1,591 s on 32 vCPUs (AMD EPYC).", "single point in VASP (r²SCAN), 7 runs (61 to 63 atoms): 256 to 926 s each on 32 vCPUs (AMD EPYC, Intel Xeon).", "single points of a free atom or molecule in VASP, in several spin states (r²SCAN), 4 runs (2 atoms): 197 to 509 s each on 16 vCPUs (AMD EPYC, Intel Xeon).", "a leg of a r²SCAN trajectory in VASP, 13 runs (63 atoms): 3,387 to 11,367 s each on 32 vCPUs (AMD EPYC).", "single points in VASP (r²SCAN, r²SCAN+rVV10, PBEsol, RPBE), 2 runs (61 to 63 atoms): 480 to 514 s each on 32 vCPUs (Intel Xeon).", "single points of a free atom or molecule in VASP, in several spin states (r²SCAN, r²SCAN+rVV10, PBEsol, RPBE) (2 atoms): 679 s on 16 vCPUs (AMD EPYC).", "r²SCAN single point in VASP, with Bader's charges by critic2 (63 atoms): 317 s on 32 vCPUs (AMD EPYC)."]}